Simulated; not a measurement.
{"material": "amorphous Sb₂₄Ge₆Se₇₀", "nominal_atomic_percent": {"Ge": 6.0, "Sb": 24.0, "Se": 70.0}, "how_its_cells_were_made": "A learned potential (a NEP) cooled 6 melts of about 100 atoms (starting temperature 1200 K) at 0.7 K/ps, under 0.3 GPa, and another, PET-MAD, annealed them. VASP, in r²SCAN+rVV10 without spin, then relaxed each glass's atoms and volume at 0 K. The melts were cooled under a load, which was chosen to bring six trial glasses near their measured densities. So fast a quench leaves more disorder than a real glass has, and the composition may really crystallise or unmix.", "cell": "Number 3 of 6. One cell's values scatter about the glass's.", "atoms_in_the_cell": {"Ge": 6, "Sb": 24, "Se": 70}, "structure": {"method": "A learned potential's quench, last relaxed in r²SCAN+rVV10 by our DFT code.", "cubic_cell_side_angstrom": 14.468, "positions_angstrom": {"Ge": [[13.35, 14.45, 12.71], [9.61, 3.95, 7.81], [12.5, 9.5, 4.07], [4.22, 12.69, 13.89], [6.18, 4.73, 7.14], [9.96, 11.89, 10.69]], "Sb": [[7.41, 11.5, 8.33], [2.2, 1.06, 11.74], [10.38, 14.26, 8.27], [10.45, 5.04, 13.27], [4.29, 7.27, 5.01], [2.81, 5.03, 2.33], [13.51, 7.47, 10.6], [3.7, 3.16, 8.87], [8.45, 9.49, 5.17], [7.53, 10.33, 12.86], [0.21, 12.54, 5.0], [7.53, 13.64, 5.16], [0.84, 8.61, 5.62], [9.69, 6.86, 2.46], [2.5, 14.05, 2.04], [13.56, 1.45, 4.08], [3.69, 10.88, 7.5], [6.64, 3.96, 1.98], [12.15, 2.56, 10.59], [6.71, 12.16, 1.61], [0.91, 11.47, 14.39], [4.16, 1.55, 4.77], [13.6, 4.64, 1.36], [5.31, 8.71, 10.22]], "Se": [[4.04, 11.22, 1.24], [7.55, 7.46, 3.92], [11.72, 8.55, 12.14], [10.91, 1.29, 4.37], [12.59, 11.2, 5.7], [4.24, 0.44, 0.25], [7.53, 9.83, 0.93], [11.19, 0.87, 12.39], [0.21, 1.28, 14.27], [2.93, 10.05, 5.08], [6.2, 1.6, 3.18], [11.33, 8.5, 7.48], [0.11, 9.02, 3.08], [2.15, 1.97, 3.06], [6.68, 9.2, 7.04], [4.8, 7.13, 13.75], [13.87, 4.98, 3.73], [10.19, 2.76, 2.68], [8.37, 6.34, 0.38], [12.84, 2.12, 1.08], [1.1, 8.86, 11.48], [2.27, 3.58, 10.92], [4.43, 5.64, 8.44], [3.76, 7.46, 2.48], [1.96, 6.31, 5.69], [1.83, 2.89, 7.0], [8.52, 2.24, 6.5], [10.95, 10.12, 2.34], [9.11, 9.94, 9.69], [0.03, 0.19, 10.64], [3.93, 13.49, 4.16], [5.43, 11.32, 10.11], [13.75, 13.63, 2.78], [6.49, 12.76, 13.13], [13.11, 12.18, 13.31], [11.93, 7.54, 5.38], [8.22, 5.88, 7.61], [4.49, 9.26, 12.65], [8.5, 13.73, 10.04], [13.71, 0.03, 6.38], [10.1, 6.98, 11.49], [6.45, 2.41, 7.72], [7.92, 2.52, 0.11], [9.86, 11.63, 13.01], [5.83, 13.62, 7.01], [1.41, 11.92, 8.28], [9.29, 13.41, 1.65], [9.64, 3.31, 10.11], [6.69, 2.68, 12.6], [7.03, 4.79, 11.58], [3.11, 8.67, 8.74], [14.33, 2.85, 8.29], [12.05, 6.43, 0.36], [4.9, 5.82, 11.82], [9.55, 12.48, 6.45], [11.57, 4.41, 6.51], [0.66, 8.95, 13.81], [4.48, 4.09, 0.54], [3.63, 0.08, 9.74], [12.96, 4.36, 12.18], [9.37, 4.62, 3.91], [11.92, 12.57, 9.52], [6.67, 11.24, 4.19], [2.45, 12.21, 12.37], [10.66, 12.39, 3.14], [2.02, 14.21, 8.03], [5.33, 4.76, 4.91], [13.25, 9.21, 8.63], [13.22, 4.91, 8.1], [1.31, 5.06, 0.16]]}}, "density": {"method": "The volume that VASP's r²SCAN+rVV10 gave after the learned potential's quench.", "known_error": "It was about 4% under the measured density in 32 chalcogenide glasses and films.", "g_per_cm3": 4.87}, "thermal_conductivity": {"method": "Calculated by the harmonic theory of Allen and Feldman, in r²SCAN+rVV10 without spin, by our plane-wave PAW DFT code. That relaxed the cell's atoms again at its volume, to 0.003 eV/Å, and found its force constants by perturbation theory, at 300 eV and Γ. They were interpolated to 4×4×4 wavevectors. The long-ranged forces of the Born charges are left out in this cell, where the filled and empty levels at that k-point, which may be a defect's, lie within 0.5 eV, and the levels there are smeared by 0.05 eV. A mode's diffusivity sums its couplings to the others by the heat flux, and we gave that sum's delta function a Gaussian's standard deviation of 0.34 meV, which is four spacings of the lower half of the modes. The modes have Bose–Einstein statistics, and the structure is frozen at every temperature. Anharmonicity, the long free paths of sound waves, any electrons' heat and a film's interfaces are left out.", "known_error": "It usually reads low, and it failed its check on changes. For about 35 chalcogenide glasses and films at room temperature, it gave a median of about 0.75 of the measured value, and 0.6 to 1.15 for eight in ten. Most bulk selenides read about 0.7, as did Ge₂Sb₂Te₅, the best-measured film, while one laboratory's films and two Te-rich glasses mostly read high. It followed the changes among bulk Ge–Ga–Se glasses, but among like tellurides it did worse than assuming none. Other temperatures are unchecked, and many such glasses soften or crystallise below 600 K.", "at_300_k_w_per_m_k": 0.157, "along_x_y_and_z_at_300_k_w_per_m_k": [0.173, 0.148, 0.15], "by_temperature_w_per_m_k": {"100 K": 0.144, "150 K": 0.152, "200 K": 0.154, "250 K": 0.156, "300 K": 0.157, "400 K": 0.157, "500 K": 0.158, "600 K": 0.158}}, "run_times": ["r²SCAN+rVV10 relaxation, perturbation theory and Allen–Feldman sums in our DFT code (100 atoms): 973 s on 16 vCPUs (AMD EPYC)."]}